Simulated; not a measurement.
{"material": "amorphous Si₅₈C₄₂ at 2.481 g/cm³", "nominal_atomic_percent": {"C": 42.0, "Si": 58.0}, "how_its_cells_were_made": "Learned potentials (NEPs) cooled 6 melts of about 100 atoms (starting temperature 3400 to 3700 K) at 7.6 to 130 K/ps, at the stated density. Of several coolings of each, the amorphous one of lowest energy was annealed by the learned potential PET-MAD. The amorphous ones were 2 from NEP89 and 4 from the NEP fitted to PBEsol. VASP, in r²SCAN+rVV10 without spin, then relaxed each glass's atoms at 0 K. Springs hindered gas molecules from forming while it was hot. The density is an input. So fast a quench leaves far more dangling bonds than a real film has, and the composition may really crystallise or unmix.", "cell": "Number 2 of 6. One cell's values scatter about the glass's.", "atoms_in_the_cell": {"C": 42, "Si": 58}, "structure": {"method": "A learned potential's quench, last relaxed in r²SCAN+rVV10 by our DFT code.", "cubic_cell_side_angstrom": 11.261, "positions_angstrom": {"C": [[5.53, 10.07, 9.46], [6.66, 8.95, 3.39], [10.48, 4.96, 6.7], [0.73, 7.72, 7.32], [6.86, 3.91, 2.5], [5.35, 4.86, 8.06], [4.15, 5.47, 5.37], [1.59, 6.45, 10.17], [0.12, 1.41, 0.39], [8.95, 10.55, 5.04], [3.93, 7.69, 7.82], [6.96, 7.41, 8.73], [3.26, 3.81, 10.23], [7.61, 6.27, 0.25], [7.27, 3.96, 5.8], [8.29, 4.41, 8.78], [6.38, 1.86, 8.24], [9.51, 10.88, 1.98], [3.74, 11.22, 7.71], [9.12, 7.73, 6.39], [4.7, 1.03, 10.78], [9.99, 6.4, 9.41], [4.67, 6.43, 10.63], [6.64, 9.61, 6.85], [6.32, 3.61, 10.84], [6.71, 6.76, 5.42], [8.8, 1.9, 6.91], [7.04, 0.99, 1.54], [7.87, 10.18, 7.88], [1.31, 4.21, 4.54], [2.19, 5.09, 7.57], [10.4, 7.06, 1.21], [7.72, 9.19, 0.18], [0.33, 3.59, 9.52], [9.44, 5.24, 3.76], [8.27, 1.07, 10.44], [0.65, 6.84, 3.98], [9.42, 4.04, 0.37], [8.44, 2.11, 3.84], [8.08, 8.23, 3.13], [3.28, 2.83, 6.79], [0.99, 4.5, 1.46]], "Si": [[8.46, 6.92, 4.57], [9.38, 1.21, 5.2], [7.17, 9.19, 9.5], [8.54, 7.66, 1.16], [1.44, 8.04, 5.42], [0.33, 9.53, 10.31], [5.46, 7.73, 4.35], [3.1, 2.09, 11.01], [6.59, 3.66, 8.98], [9.91, 4.47, 9.84], [7.29, 7.8, 6.89], [2.51, 9.44, 0.07], [3.92, 1.19, 6.33], [8.15, 10.95, 0.61], [4.02, 5.98, 3.57], [1.73, 5.43, 3.1], [1.48, 2.04, 6.55], [5.28, 4.87, 2.11], [0.76, 2.36, 4.26], [5.09, 0.62, 8.96], [8.13, 6.25, 9.59], [3.04, 7.33, 10.9], [6.09, 9.11, 1.4], [10.36, 6.72, 7.48], [0.63, 4.06, 7.69], [6.66, 2.04, 2.98], [6.93, 2.18, 6.42], [9.64, 2.15, 0.29], [10.38, 5.16, 1.67], [3.59, 4.05, 8.29], [6.97, 10.25, 4.98], [2.09, 6.84, 8.25], [11.14, 10.81, 1.01], [11.15, 7.26, 10.66], [5.87, 5.18, 6.14], [4.62, 10.39, 11.11], [0.3, 9.52, 7.85], [1.56, 4.64, 10.67], [1.29, 2.51, 1.61], [4.68, 4.56, 11.16], [1.0, 1.69, 9.98], [9.43, 9.61, 3.39], [7.61, 4.43, 0.72], [1.75, 0.19, 7.98], [11.16, 8.07, 2.74], [8.82, 3.95, 7.02], [2.71, 4.44, 5.87], [9.38, 9.62, 6.71], [11.01, 5.29, 4.84], [3.71, 7.36, 5.92], [5.87, 6.79, 0.76], [6.49, 1.76, 11.21], [5.22, 6.62, 8.81], [8.9, 1.35, 2.24], [8.05, 0.86, 8.45], [8.08, 3.95, 4.0], [5.67, 0.98, 4.82], [4.76, 9.53, 7.85]]}}, "density": {"method": "It's an input.", "g_per_cm3": 2.48}, "pressure": {"method": "The static pressure at that density, in r²SCAN+rVV10 by our DFT code.", "known_error": "It was within 1.5 GPa of VASP's in 19 films. It depends on the quench, and isn't a prediction of a deposited film's stress.", "caution": "Some of these results are doubtful; see the notes after them.", "gpa": -10.1, "notes_on_the_results": {"caution": ["At this density the quenched network is strongly stretched, so the values below aren't those of a film that is free of stress."]}}, "thermal_conductivity": {"method": "Calculated by the harmonic theory of Allen and Feldman, in r²SCAN+rVV10 without spin, by our plane-wave PAW DFT code. That relaxed the cell's atoms again at its volume, to 0.003 eV/Å, and found its force constants by perturbation theory, at 500 eV and the k-point (¼, ¼, ¼). They were interpolated to 4×4×4 wavevectors, with the long-ranged forces of the Born charges. A mode's diffusivity sums its couplings to the others by the heat flux, and we gave that sum's delta function a Gaussian's standard deviation of 1.5 meV, which is four spacings of the lower half of the modes. The modes have Bose–Einstein statistics, and the structure is frozen at every temperature. Anharmonicity, the long free paths of sound waves, any electrons' heat and a film's interfaces are left out.", "known_error": "It failed its check, and can read far too low. For 17 films of silicon nitride, silicon and carbon at room temperature, it gave a median 0.7 of the measured value, and 0.4 to 1.0 for eight in ten. It told them apart no better than one constant does. Hydrogenated silicon came out at a third of the measured value, and a bulk diamond-like carbon at under a tenth. Three carbon films read 0.8 to 1.5 at room temperature, and 0.4 to 0.9 at 100 K.", "cautions": ["Some of these results are doubtful; see the notes after them."], "at_300_k_w_per_m_k": 1.01, "along_x_y_and_z_at_300_k_w_per_m_k": [0.997, 1.02, 1.01], "by_temperature_w_per_m_k": {"100 K": 0.435, "150 K": 0.669, "200 K": 0.829, "250 K": 0.935, "300 K": 1.01, "400 K": 1.1, "500 K": 1.14, "600 K": 1.17}, "notes_on_the_results": {"cautions": ["In this cell, halving or doubling the Gaussian changes the value at 100 K by 19%."]}}, "dielectric_response": {"method": "Perturbation theory in r²SCAN+rVV10 by our DFT code, on a shifted 2×2×2 mesh, with the ions' part from the harmonic modes at Γ. One soft mode can dominate that part in a cell.", "known_error": "These weren't checked against measurements, and defect levels in a quenched cell's gap can inflate them. In 16 cells the electronic constant was a median 7% above that of a method in VASP, and the static one 11%. In this cell, the program warned that the k-points may be too few for this response.", "electronic_dielectric_constant": 11.0, "static_dielectric_constant": 15.7, "mean_born_charges_e": {"C": -2.82, "Si": 2.04}}, "run_times": ["r²SCAN+rVV10 relaxation, perturbation theory with a field and Allen–Feldman sums in our DFT code (100 atoms): 701 s on 16 vCPUs (AMD EPYC)."]}